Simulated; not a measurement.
{"film": "TiSi2", "face": "C49-TiSi₂(021)", "precursor": "Ti(N(CH3)2)2Cl2", "co_reactants": ["Si2Cl6", "H2"], "about": "A calculated cycle of thermal atomic layer deposition (ALD), in growth on one face of the film itself, so it says nothing of nucleation on another material. Its values are calculated, and use a measurement only where they say so. The precursor and the process may never have been tried, and volatility wasn't calculated. * marks an adsorbed species, (g) a gas and (s) a solid. Formulas show which atoms are joined, and no multiple bonds.", "caveat": "In rev-vdW-DF2's tests of this slab with Cl, CO and an adatom, a finer k-mesh than the energies' moved an energy of adsorption by up to 0.010 eV (0.7%), a wider cell (where the site was the same) by 0.01 eV (0.8%), and more held layers by 0.04 eV (3.3%), where the percentages are of those energies' mean size. By rev-vdW-DF2's static energies this ending would take up more Si even at the film's Si-poor limit, so a lone fragment here binds to a face that would probably be partly covered. The solid TiSi2 of a cycle's reactions is the usual form, against which this one's static energy is -0.015 eV an atom in rev-vdW-DF2. The film is taken to be this form of the crystal, though it may grow in another, or be amorphous.", "series": ["Thermal ALD on C49-TiSi₂(021) with Si2Cl6 and then H2, in which the metal's precursor changes", "Thermal ALD on C49-TiSi₂(021) from Ti(N(CH3)2)2Cl2, in which the co-reactant changes", "Thermal ALD from Ti(N(CH3)2)2Cl2 and Si2Cl6 and then H2, in which the film or its face changes"], "conditions": "Ti(N(CH3)2)2Cl2 at 10 Pa for 2 s, then Si2Cl6 at 100 Pa for 10 s, then H2 at 100 Pa for 10 s, each followed by 5 s in vacuum.", "method": {"slab": "The slab was cut from the crystal at rev-vdW-DF2's lattice (a = 3.537, b = 13.585, c = 3.572 Å), and is 8.6 Å thick, with its lowest 56% of atoms held and Si outermost. In rev-vdW-DF2 it had the lowest surface energy, by only 0.1%, of 34 endings of 9 low-index faces that aren't polar, each in its smallest cell, at chemical potentials midway between those of the film's equilibria with its two neighbouring solids.", "dft": "Plane-wave PAW DFT in our DFT code. Each adsorbed fragment and each step was calculated alone on a slab about 11 to 14 Å wide. Learned potentials proposed poses and paths, and rev-vdW-DF2 gave the structures and the adsorbates' harmonic vibrations. r²SCAN+rVV10, optB88-vdW and RPBE are single points on those. optB88-vdW is close kin to rev-vdW-DF2, so their agreement shows little. RPBE has no dispersion, and can leave a molecule unbound on those structures, which acts as a false barrier to its landing, so its kinetics means little for bulky precursors.", "network": "The steps were listed by rule: the loss of each ligand, the scissions of small fragments, chosen transfers of H and of ligands, and the ways to volatile products. A step outside that list may be faster. A metal complex or silane that any of our cycles doses is taken only in the pose in which it lands, even where a step makes it on the face. Some have a form that is lower by 0.2 to about 2 eV, so such a step can be far too slow. A larger ligand breaks down only by the one or two routes that a rough search with the learned potential PET-MAD found easiest, and takes H in one order. That choice matters: for one Ru precursor, adding other cycles' carbon fragments cut the growth 7 to 600 times, and the precursor's own deposition thousands of times.", "rates": "Harmonic transition-state theory, on the adsorbates' own modes less a saddle's lowest, with those under 50 cm⁻¹ raised to that, and ideal gases with their full entropy. There's no tunnelling, and equivalent paths count once. Diffusion and a molecule's landing in its adsorbed state are assumed to have no barrier. An atom joins or leaves a solid, with no barrier, as a bare adatom. On a flat face a lone one usually lies well above the solid, so the last ligand may leave more easily at a real step or island. A metal atom can also do so with one of the face's O, as at a kink, and in a further run with one halogen. Either can give etching, which may or may not be real. Where DFT's layers of a compound film's own elements, or of Al or Zn, gather into islands, atoms also pass straight between those and the solids, which can speed etching as well as growth, though a step's values are a lone adatom's. Other atoms first have to leave theirs.", "simulation": "Our own mean-field rate equations, with 15 sites a nm² and nothing fitted to measurements, ran from the clean face for up to 100 cycles. Residues can go on building up for thousands, so even a growth that isn't marked as still changing may later fall, or stop. By-products never return, one with a metal, Si or B but no C or H leaves no faster than its vapour pressure in that functional allows (where it isn't also a reactant, and the calculated solids and 100 Pa of O2 can make it up; RPBE's is often many powers of ten above the others', and can give false etching), and the face keeps its structure. In a cycle, residues stay on top and block the face, and a solid that their chemical potentials favour is only noted. The precursor was also run by itself, on the steps that all its cycles on this face share, and once more with its metal's carbides, nitrides, oxides and phosphides free to grow and one atomic layer of the film within reach. Any carbon of its own can also become graphite, with no barrier, in a third such run, and in no other. In those three its own O, and its N except on a nitride, are crowded as its other fragments are. No other solid has a surface of its own, so the model can miss the growth of an oxide that ends a real window. The cycles ended sooner only where they repeated exactly, or were very slow to integrate. Any others are marked as still changing if their deposit varied by over 5% plus 0.005 atoms a nm² in the last 30, unless they swing. A swing's mean can depend on the time steps. The metal and each calculated compound of the film's two elements can grow, with no barrier to nucleation or to mixing, though a bare metal atom reaches a compound only through its pure solid, and one atomic layer of the earlier film can react in each cycle, or in the whole of a reactant's run by itself. Many windows rest on that depth. Si or B that nothing takes up stays adsorbed, so its dose limits itself by assumption. Bare foreign adatoms that are under 1e-20 a site name no solid, unless the face also holds islands of them, or bare carbon chains.", "crowding": "A fragment's binding weakens as in DFT's layers of it, or of one with the same two or more atoms other than H, and steeply beyond the densest, which a small cell can make too sharp for a large ligand. Any other, and NH3, is raised by the layer's spreading pressure times its van der Waals footprint, and if it's volatile by at most its binding. Any attraction in DFT's layers is left out, unless single atoms gather into islands. A gas with a calculated vapour pressure counts as volatile above 1e-4 Pa, a sharp switch that can itself start or stop the growth. Only this cycle's own layers lend their curves, so another cycle on this face may crowd the same fragment differently. A molecule that may lie on top of the layer takes almost no room, so one that evaporates slowly can pile up past a layer. A metal complex's saddle is raised as its reactants are, and any other by the mean of its two sides. There are no hydrogen bonds between unlike species, so NH3 and H2O are hindered too much. In 5678 of our rev-vdW-DF2 calculations of a fragment or a saddle in a layer of another, made after this rule was chosen, the mean rise was 0.52 eV, and 0.80 eV by this rule, whose mean error was 0.50 eV (77% of the rises' mean size). 40% of those layers were of O, CO, Cl or F, and 75% on pure metals. A full layer can jam, since a step's products need their whole size in it, which can give a false lack of growth. Growth can be very sensitive to those sizes: making one residue 7% smaller cut one cycle's a hundredfold, and giving fragments that differ only in H their own sizes, in place of one, moved some onsets by over 200 K, in several functionals alike. The model also assumes that H crowds only H, that bare metal atoms crowd only each other, that a co-reactant's own O, N, halogen, Si, B, Al or Zn species crowd only each other (but for O beside a halide or oxide precursor), and that all the rest crowd each other. In DFT's layers those groups do crowd each other. The assumption stands in for a real layer's defects and for reactions on top of it, so the groups' amounts can add up to more than a real face holds. One further run has a single group. Where a layer was calculated in two cells, and its lone fragment binds more strongly in the wider one than in the narrower, that gain is left out, as is any smaller repulsion."}, "checks_against_measurements": ["This model missed our pass mark against published processes (70% of each outcome right, and temperatures within 50 K, better than guessing their median and 75% in order). So did an earlier version, whose cases guided its changes. It ran at its own doses, on flat faces, and is fitted to no case, but wasn't built blind to any. Growth counted, self-limited or not, at any temperature that the paper tried, unless one foreign solid stayed favoured. The figures are rev-vdW-DF2's. Its new cases are too few for a pass. Of 6 processes that grew the metal, it grew it in 3, but all of those are just old cases with one more dose. In 6 that grew an oxide or a nitride, it grew no metal, but nothing else either. For 7 precursors, its temperatures of decomposition were a mean 219 K from the published ones (42% of the absolute temperature; +162 K with its sign), or 120 K (23%; +40 K) if their carbon can become graphite, against 85 K for guessing their median. Many of the published ones are only upper bounds, and one is disputed. On the old cases, which are no test of the changes, it grew the metal in 19 of the 24 that did (RPBE in 4, and rev-vdW-DF2 in 2 if every adsorbate crowds every other), and wrongly in 3 of the 11 that didn't. It was off by 78 K (16%; +58 K) in 18 lowest reported temperatures of growth, against 47 K for guessing, and by 267 K (50%; +255 K) in 8 of decomposition, or 126 K (24%; +37 K) with graphite, against 86 K. Temperatures outside 50 to 650 °C count as those ends, and without graphite 9 of the 15 precursors didn't decompose below 650 °C. Most of the processes that grew the metal burn the ligands of Ru, Rh or Ir, and none confirms the model's growth from a chloride, or of a silicide or an aluminide.", "The model also missed our pass mark on published processes for Co, Cu, Ni, Pt, W and four nitrides, with no silicide or aluminide among them. They were listed beforehand, but the model was then changed after runs on closely related cycles, and a few weren't calculated. In rev-vdW-DF2 it grew the metal in 13 of 15 that did (7 if every adsorbate crowds every other, and 4 in RPBE), though two of those were only a Cu precursor's own decomposition. The count stayed at 13 until more of nitrogen's steps were added, which made it 14, but that came after these results had been seen, so the gain is no test. It grew the metal in just 2 of 12 more that had been set aside as poorer tests. It grew a conducting nitride in 2 of 10 that did, and only from 450 °C. Of 28 that gave an oxide, another nitride or nothing, it wrongly grew the conductor in 11 (4 with that crowding), and nothing in 14. With O₂ or O₃ as the only co-reactant, all 12 processes of Co, Cu, Ni and W really gave oxides, but it gave the metal in 7. It was off by a mean 122 K (23% of the absolute temperature; +89 K with its sign) in 11 lowest reported temperatures of growth, most of all on the nitrides, against 79 K for guessing their median. In 11 temperatures of decomposition, many only bounds and none on Cu or Ni, it was off by 264 K (51%; +264 K), or 135 K (26%; +84 K) with graphite, against 66 K. Those figures count as 650 °C the 2 that didn't grow below that, and the 7 that didn't decompose (1 with graphite).", "Against the tabulated enthalpies of 26 whole reactions of 12 precursors (halides, carbonyls and RuO₄), for each molecule of precursor, the mean absolute error was 1.57 eV (47% of the mean size) in rev-vdW-DF2, 1.59 (47%) in r²SCAN+rVV10, 1.94 (57%) in optB88-vdW and 1.76 (52%) in RPBE. Every one was too far uphill in every method, so the methods' spread doesn't show this error. VASP repeated three of them in all but RPBE, and was a further 0.05 to 0.36 eV uphill (2% to 13% of the error). In rev-vdW-DF2, 93 differences between them of over 0.3 eV (5.1 on average) were 15% off, and 95% had the right sign. So rev-vdW-DF2 missed our pass mark (0.5 eV and 15%). For 3 that burn two precursors' ligands, the mean absolute error was 5.53 eV (8.9% of the mean size) in rev-vdW-DF2, 4.46 (7.1%) in r²SCAN+rVV10, 5.67 (9.1%) in optB88-vdW and 4.88 (7.8%) in RPBE. So rev-vdW-DF2 missed our pass mark (the same).", "Against 15 barriers of small molecules on Ru, Rh, Ir and NiAl, derived from measurements (three are those of functionals that match molecular beams, one of them RPBE), the mean absolute error was 0.41 eV (46% of the mean size) in rev-vdW-DF2, 0.50 (55%) in r²SCAN+rVV10, 0.35 (39%) in optB88-vdW and 0.16 (18%) in RPBE. On average rev-vdW-DF2 put the 7 from the gas 0.56 eV (77%) too low, the 5 splittings on the surface 0.29 eV (31%) too low and the 3 recombinations 0.28 eV (22%) too high. In rev-vdW-DF2, 29 differences between them of over 0.2 eV (0.87 on average) were 58% off, and 86% had the right sign. So rev-vdW-DF2 missed our pass mark (0.2 eV and 25%, with differences under 50% off and 85% right in sign). RPBE met it. Trends between faces are barely tested. No measured case had a halogen, a precursor or a large ligand, or was on Mo or a silicide.", "Against 9 binding energies of H, O and small molecules on Ru, Rh and Ir, derived from measurements, the mean absolute error was 0.33 eV (29% of the mean size) in rev-vdW-DF2, 0.49 (43%) in r²SCAN+rVV10, 0.33 (29%) in optB88-vdW and 0.29 (25%) in RPBE. In rev-vdW-DF2, all of them were too strong. RPBE's error is mostly that of NH₃ and two alkanes, which it binds too weakly or not at all. In rev-vdW-DF2, 7 differences between them of over 0.2 eV (0.61 on average) were 25% off, and 100% had the right sign. So rev-vdW-DF2 missed our pass mark (0.2 eV and 25%, with differences under 50% off and 85% right in sign). Trends between faces are barely tested. No measured case had a halogen, a precursor or a large ligand, or was on Mo or a compound."], "this_network": {"fragments": 81, "steps": {"with a saddle": 129, "with no saddle on their lowest proposed path": 3, "with an estimated top": 3, "dropped, since a fragment of theirs falls apart by itself": 1}, "layers": 18}, "how_steps_are_given": "Each functional's list is the reaction energy and the barrier (electronic, in eV), and log10 of the rate constant per second at 200, 300 and 400 °C. All are for the bare face, and count from reactants that lie apart, so crowding changes them. A rate is the constant times each reactant's coverage, and a landing's is for one site at its dose's pressure. The bonds and the prefactor are rev-vdW-DF2's, and the prefactor goes with the electronic barrier at 300 °C. The lists of fastest steps rank only scissions, chosen transfers and desorption, and not additions or most other reverse steps, which may be faster.", "cycle": {"simulation": "rev-vdW-DF2's at 325 °C", "outcome": "self-limited growth, off the film's composition, with solid TiN favoured; the precursor by itself deposits more if its residues can form TiC", "its last cycle's balance for each Ti atom, to two figures, without traces but with side reactions, which an endless supply of gas can make huge": "3.5 Ti(N(CH3)2)2Cl2(g) + 0.48 Si2Cl6(g) → 0.043 Ti5Si4(s) + 0.78 TiSi(s) + 2.4 TiCl4(g) + 0.1 TiCl3(g) + 6.9 CH3NCH2(g) + 0.074 C2H4(g) + 3.5 H2(g)", "route": "One closed route along that cycle's net flows, for one unit of TiSi. Others run beside it, so its net reaction needn't be the balance. On balance this route takes up no H2.", "net": {"reaction": "7/2 Ti(N(CH3)2)2Cl2(g) + 1/2 Si2Cl6(g) → TiSi(s) + 5/2 TiCl4(g) + 7 CH3NCH2(g) + 7/2 H2(g)", "electronic energy, and free energy at 200, 300 and 400 °C with each gas at 1 bar, in eV": {"rev-vdW-DF2": [10.23, 3.09, 1.88, 0.65], "r²SCAN+rVV10": [11.35, 4.22, 3.0, 1.78], "optB88-vdW": [10.46, 3.33, 2.12, 0.89], "RPBE": [8.44, 1.31, 0.09, -1.13]}, "agreement": "The functionals agree on the sign at 300 °C, where they differ by up to 2.91 eV, or 164% of its mean size.", "by_other_methods": {"about": "Enthalpy at 298 K, partly from measurement. The gases and the solid's free atoms are in each method, in Gaussians, with rev-vdW-DF2's vibrations. The atoms condense by their elements' measured enthalpies of sublimation (CRC Handbook, 2000), and a compound forms from its elements in rev-vdW-DF2. It has no spin–orbit coupling, whose lowering of a heavy atom would put deposition further downhill. No rate or simulation uses it. Against the tabulated enthalpies of 12 reductions of gaseous halides and oxides by H₂, the mean absolute error was 0.46 eV (20% of the mean size) in ωB97M-V, 0.55 (23%) in ωB97M(2) and 0.35 (15%) in CCSD(T). So ωB97M-V missed our pass mark (0.5 eV and 15%). On the 26 reactions by which the slabs' methods were checked, the mean absolute error was 0.72 eV (21% of the mean size) in ωB97M-V, 0.85 (25%) in ωB97M(2) and 0.32 (9.4%) in CCSD(T). On the 3 that burn ligands, the mean absolute error was 1.68 eV (2.7% of the mean size) in ωB97M-V, 1.68 (2.7%) in ωB97M(2) and 0.32 (2.1%) in CCSD(T) (on the 1 that gave a value). No scored case had Rh or Ir.", "enthalpy_at_25_°C_eV": {"CCSD(T)": 9.65, "ωB97M-V": 9.01, "ωB97M(2)": 9.49}}}, "doses": [{"dose": "Ti(N(CH3)2)2Cl2", "sum": "7/2 Ti(N(CH3)2)2Cl2(g) + 4/5 Si* → 1/5 Ti5Si4(s) + 3/2 TiCl4(g) + TiCl* + 7 CH3NCH2(g) + 7/2 H2(g)", "steps": [{"step": "Ti(N(CH3)2)2Cl2(g) → Ti(N(CH3)2)2Cl2*", "times": "7/2", "rev-vdW-DF2": [-1.69, 0.0, 3.7, 3.7, 3.7], "r²SCAN+rVV10": [-1.89, 0.0, 3.7, 3.7, 3.7], "optB88-vdW": [-1.66, 0.0, 3.7, 3.7, 3.7], "RPBE": [0.32, 0.32, -8.6, -7.8, -7.1]}, {"step": "Ti(N(CH3)2)2Cl2* → Ti(N(CH3)2)2Cl* + Cl*", "times": "7/2", "note": "Its lowest proposed path had no saddle. Any further barrier is the height of a pose on that path over the lowest one.", "rev-vdW-DF2": [-0.4, 10.8, 11.0, 11.2], "r²SCAN+rVV10": [-0.47, 0.03, 11.9, 11.9, 12.0], "optB88-vdW": [-0.37, 10.8, 11.0, 11.2], "RPBE": [-0.34, 0.27, 9.3, 9.8, 10.2], "log10_prefactor": 12.2}, {"step": "Ti(N(CH3)2)2Cl* → Ti(N(CH3)2)Cl* + N(CH3)2*", "times": "7/2", "rev-vdW-DF2": [-0.55, 0.1, 12.1, 12.3, 12.4], "r²SCAN+rVV10": [-0.56, 0.1, 12.0, 12.2, 12.3], "optB88-vdW": [-0.48, 0.1, 12.0, 12.2, 12.3], "RPBE": [-0.43, 0.02, 12.8, 12.9, 12.9], "bonds_at_the_saddle": "Ti–N 2.88 Å", "log10_prefactor": 13.1}, {"step": "Ti(N(CH3)2)Cl* → Ti(N(CH3)2)* + Cl*", "times": "7", "rev-vdW-DF2": [0.22, 0.81, 5.2, 6.7, 7.7], "r²SCAN+rVV10": [0.25, 0.78, 5.6, 7.0, 8.0], "optB88-vdW": [0.25, 0.8, 5.4, 6.8, 7.8], "RPBE": [-0.03, 0.37, 10.0, 10.6, 11.1], "bonds_at_the_saddle": "Ti–Cl 3.12 Å", "log10_prefactor": 13.9}, {"step": "Ti(N(CH3)2)* → Ti(CH3NCH2)* + H*", "times": "7", "rev-vdW-DF2": [0.18, 0.99, 3.2, 4.8, 5.9], "r²SCAN+rVV10": [0.11, 1.05, 2.6, 4.3, 5.5], "optB88-vdW": [0.24, 1.05, 2.6, 4.3, 5.5], "RPBE": [0.33, 1.19, 1.1, 3.1, 4.5], "bonds_at_the_saddle": "C–H 1.79 Å", "log10_prefactor": 13.5}, {"step": "Ti(CH3NCH2)* → Ti* + CH3NCH2*", "times": "7", "rev-vdW-DF2": [0.4, 1.19, -0.5, 1.7, 3.2], "r²SCAN+rVV10": [0.37, 1.26, -1.2, 1.1, 2.8], "optB88-vdW": [0.44, 1.19, -0.5, 1.7, 3.2], "RPBE": [0.78, 1.58, -4.7, -1.7, 0.3], "bonds_at_the_saddle": "Ti–N 2.53 Å", "log10_prefactor": 12.2}, {"step": "CH3NCH2* → CH3NCH2(g)", "times": "7", "rev-vdW-DF2": [1.69, 1.69, 0.9, 3.8, 5.9], "r²SCAN+rVV10": [1.88, 1.88, -1.1, 2.2, 4.5], "optB88-vdW": [1.67, 1.67, 1.1, 4.0, 6.1], "RPBE": [0.7, 0.7, 11.4, 12.5, 13.1], "log10_prefactor": 18.7}, {"step": "Ti* + Cl* → TiCl*", "times": "6", "rev-vdW-DF2": [-0.67, 0.54, 7.0, 8.0, 8.7], "r²SCAN+rVV10": [-0.66, 0.69, 5.4, 6.7, 7.6], "optB88-vdW": [0.46, 7.9, 8.7, 9.3], "RPBE": [-0.89, 0.64, 5.9, 7.1, 7.9], "bonds_at_the_saddle": "Ti–Cl 2.95 Å", "log10_prefactor": 12.8}, {"step": "TiCl* + N(CH3)2* → Ti(N(CH3)2)Cl*", "times": "7/2", "rev-vdW-DF2": [0.22, 0.51, 8.1, 9.0, 9.7], "r²SCAN+rVV10": [0.21, 0.52, 7.9, 8.9, 9.6], "optB88-vdW": [0.2, 0.47, 8.6, 9.4, 10.0], "RPBE": [0.23, 0.23, 10.8, 11.3, 11.7], "bonds_at_the_saddle": "Ti–N 3.05 Å", "log10_prefactor": 13.5}, {"step": "TiCl* + Cl* → TiCl2*", "times": "3/2", "rev-vdW-DF2": [0.32, 0.61, 6.3, 7.5, 8.2], "r²SCAN+rVV10": [0.4, 0.54, 7.1, 8.1, 8.8], "optB88-vdW": [0.3, 0.57, 6.8, 7.8, 8.6], "RPBE": [0.35, 0.37, 8.9, 9.6, 10.1], "bonds_at_the_saddle": "Ti–Cl 3.16 Å", "log10_prefactor": 12.8}, {"step": "TiCl2* + Cl* → TiCl3*", "times": "3/2", "rev-vdW-DF2": [0.18, 0.63, 5.9, 7.1, 7.9], "r²SCAN+rVV10": [0.18, 0.71, 5.0, 6.3, 7.3], "optB88-vdW": [0.02, 0.45, 7.8, 8.6, 9.2], "RPBE": [0.4, 0.49, 7.4, 8.3, 9.0], "bonds_at_the_saddle": "Ti–Cl 3.35 Å", "log10_prefactor": 12.6}, {"step": "TiCl3* + Cl* → TiCl4*", "times": "3/2", "rev-vdW-DF2": [1.39, 1.39, -0.5, 2.0, 3.7], "r²SCAN+rVV10": [1.55, 1.55, -1.8, 0.9, 2.8], "optB88-vdW": [1.29, 1.31, -0.1, 2.3, 4.0], "RPBE": [0.34, 0.88, 4.5, 6.1, 7.2], "bonds_at_the_saddle": "Ti–Cl 2.37 Å", "log10_prefactor": 14.3}, {"step": "TiCl4* → TiCl4(g)", "times": "3/2", "rev-vdW-DF2": [0.44, 0.44, 11.6, 12.2, 12.6], "r²SCAN+rVV10": [0.45, 0.45, 11.5, 12.1, 12.5], "optB88-vdW": [0.56, 0.56, 10.3, 11.2, 11.7], "RPBE": [-0.24, 0.0, 13.0, 13.1, 13.1], "log10_prefactor": 16.1}, {"step": "2 H* → H2*", "times": "7/2", "note": "Its top is the highest of several saddles.", "rev-vdW-DF2": [0.77, 0.95, 3.6, 5.5, 6.8], "r²SCAN+rVV10": [0.99, 1.16, 1.5, 3.7, 5.3], "optB88-vdW": [0.72, 0.92, 4.0, 5.9, 7.1], "RPBE": [0.57, 0.84, 4.9, 6.5, 7.7], "bonds_at_the_saddle": "H–H 0.77 Å", "log10_prefactor": 13.9}, {"step": "H2* → H2(g)", "times": "7/2", "rev-vdW-DF2": [0.05, 0.05, 11.1, 11.0, 11.0], "r²SCAN+rVV10": [0.04, 0.04, 11.2, 11.1, 11.0], "optB88-vdW": [0.06, 0.06, 11.0, 10.9, 10.9], "RPBE": [-0.01, 0.0, 11.7, 11.5, 11.4], "log10_prefactor": 11.5}, {"step": "Ti* → Ti(s)", "reaction_energy_eV": {"rev-vdW-DF2": 0.47, "r²SCAN+rVV10": 0.6, "optB88-vdW": 0.43, "RPBE": 0.49}}, {"step": "1/2 Ti(s) + Si* → 1/2 TiSi2(s)", "times": "2", "reaction_energy_eV": {"rev-vdW-DF2": -0.81, "r²SCAN+rVV10": -0.82, "optB88-vdW": -0.71, "RPBE": -0.78}}, {"step": "5/6 TiSi2(s) → 1/6 Ti5Si4(s) + Si*", "times": "6/5", "reaction_energy_eV": {"rev-vdW-DF2": 0.17, "r²SCAN+rVV10": 0.1, "optB88-vdW": 0.05, "RPBE": 0.15}}]}, {"dose": "Si2Cl6", "sum": "1/5 Ti5Si4(s) + TiCl* + 1/2 Si2Cl6(g) → TiSi(s) + TiCl4(g) + 4/5 Si*", "steps": [{"step": "Si2Cl6(g) → Si2Cl6*", "times": "1/2", "rev-vdW-DF2": [-0.48, 0.0, 4.7, 4.4, 4.0], "r²SCAN+rVV10": [-0.49, 0.0, 4.7, 4.5, 4.1], "optB88-vdW": [-0.64, 0.0, 4.7, 4.7, 4.6], "RPBE": [0.4, 0.4, -4.2, -3.2, -2.5]}, {"step": "Si2Cl6* → SiCl2SiCl3* + Cl*", "times": "1/2", "rev-vdW-DF2": [-1.21, 0.42, 8.0, 8.8, 9.3], "r²SCAN+rVV10": [-1.3, 0.58, 6.3, 7.4, 8.1], "optB88-vdW": [-1.14, 0.5, 7.2, 8.1, 8.8], "RPBE": [-0.65, 0.9, 3.0, 4.6, 5.8], "bonds_at_the_saddle": "Si–Cl 2.29 Å", "log10_prefactor": 12.5}, {"step": "SiCl2SiCl3* → SiCl3* + SiCl2*", "times": "1/2", "rev-vdW-DF2": [-0.61, 0.55, 6.9, 7.9, 8.6], "r²SCAN+rVV10": [-0.71, 0.75, 4.9, 6.2, 7.2], "optB88-vdW": [-0.51, 0.65, 5.9, 7.1, 8.0], "RPBE": [-0.48, 0.75, 4.8, 6.2, 7.2], "bonds_at_the_saddle": "Si–Si 2.71 Å", "log10_prefactor": 12.8}, {"step": "SiCl3* → SiCl2* + Cl*", "times": "1/2", "rev-vdW-DF2": [-0.6, 0.35, 8.8, 9.5, 9.9], "r²SCAN+rVV10": [-0.65, 0.55, 6.8, 7.8, 8.5], "optB88-vdW": [-0.5, 0.42, 8.1, 8.8, 9.4], "RPBE": [-0.47, 0.42, 8.1, 8.9, 9.4], "bonds_at_the_saddle": "Cl–Si 2.39 Å", "log10_prefactor": 12.6}, {"step": "SiCl2* → SiCl* + Cl*", "rev-vdW-DF2": [-0.72, 0.4, 8.2, 9.0, 9.5], "r²SCAN+rVV10": [-0.73, 0.6, 6.2, 7.3, 8.0], "optB88-vdW": [-0.6, 0.45, 7.7, 8.5, 9.1], "RPBE": [-0.56, 0.66, 5.4, 6.7, 7.5], "bonds_at_the_saddle": "Si–Cl 2.38 Å", "log10_prefactor": 12.5}, {"step": "SiCl* → Cl* + Si*", "rev-vdW-DF2": [-0.18, 0.71, 5.0, 6.3, 7.2], "r²SCAN+rVV10": [-0.22, 0.82, 3.9, 5.4, 6.4], "optB88-vdW": [-0.23, 4.7, 6.0, 7.0], "RPBE": [0.05, 0.78, 4.3, 5.7, 6.7], "bonds_at_the_saddle": "Si–Cl 2.57 Å", "log10_prefactor": 12.6}, {"step": "Ti5Si4(s) + Si* → 5 TiSi(s)", "times": "1/5", "reaction_energy_eV": {"rev-vdW-DF2": -0.54, "r²SCAN+rVV10": -0.6, "optB88-vdW": -0.45, "RPBE": -0.51}}, {"step": "TiCl* + Cl* → TiCl2*", "values": "as above"}, {"step": "TiCl2* + Cl* → TiCl3*", "values": "as above"}, {"step": "TiCl3* + Cl* → TiCl4*", "values": "as above"}, {"step": "TiCl4* → TiCl4(g)", "values": "as above"}]}]}, "competing_reactions": {"fastest_steps_of_each_reactant_and_ligand": {"Ti(N(CH3)2)2Cl2*": [{"step": "Ti(N(CH3)2)2Cl2* → Ti(N(CH3)2)2Cl* + Cl*", "values": "as above"}, {"step": "Ti(N(CH3)2)2Cl2* → Ti(N(CH3)2)Cl2* + N(CH3)2*", "rev-vdW-DF2": [-0.36, 0.43, 8.3, 9.1, 9.7], "r²SCAN+rVV10": [-0.37, 0.46, 7.9, 8.8, 9.4], "optB88-vdW": [-0.39, 0.38, 8.8, 9.5, 10.0], "RPBE": [-0.53, 0.41, 8.5, 9.3, 9.8], "bonds_at_the_saddle": "Ti–N 3.33 Å", "log10_prefactor": 12.9}, {"step": "Ti(N(CH3)2)2Cl2* + Si* → Ti(N(CH3)2)2Cl* + SiCl*", "rev-vdW-DF2": [-0.22, 0.52, 6.4, 7.3, 8.0], "r²SCAN+rVV10": [-0.25, 0.61, 5.5, 6.6, 7.4], "optB88-vdW": [-0.14, 0.58, 5.8, 6.9, 7.6], "RPBE": [-0.39, 0.55, 6.2, 7.2, 7.9], "bonds_at_the_saddle": "Ti–Cl 2.37 Å, Cl–Si 2.78 Å", "log10_prefactor": 12.0}, {"step": "Ti(N(CH3)2)2Cl2* → Ti(N(CH3)2)2Cl2(g)", "rev-vdW-DF2": [1.69, 1.69, 4.0, 6.9, 8.9], "r²SCAN+rVV10": [1.89, 1.89, 1.8, 5.1, 7.4], "optB88-vdW": [1.66, 1.66, 4.2, 7.1, 9.1], "RPBE": [-0.32, 0.0, 13.0, 13.1, 13.1], "log10_prefactor": 21.7}], "Si2Cl6*": [{"step": "Si2Cl6* → Si2Cl6(g)", "rev-vdW-DF2": [0.48, 0.48, 12.6, 13.1, 13.1], "r²SCAN+rVV10": [0.49, 0.49, 12.5, 13.1, 13.1], "optB88-vdW": [0.64, 0.64, 10.9, 11.9, 12.5], "RPBE": [-0.4, 0.0, 13.0, 13.1, 13.1], "log10_prefactor": 17.3}, {"step": "Si2Cl6* → SiCl2SiCl3* + Cl*", "values": "as above"}, {"step": "Si2Cl6* → 2 SiCl3*", "note": "Its top isn't a converged saddle, but is held where a learned potential's was. In DFT further bonds parted beyond its top.", "rev-vdW-DF2": [-1.22, 4.3, 5.6, 6.6], "r²SCAN+rVV10": [-1.37, 0.84, 3.2, 4.7, 5.8], "optB88-vdW": [-1.15, 0.82, 3.5, 5.0, 6.0], "RPBE": [-0.66, 1.35, -2.2, 0.3, 2.0], "log10_prefactor": 12.2}], "H2*": [{"step": "H2* → H2(g)", "values": "as above"}, {"step": "H2* → 2 H*", "note": "Its top is the highest of several saddles.", "rev-vdW-DF2": [-0.77, 0.18, 8.2, 8.5, 8.7], "r²SCAN+rVV10": [-0.99, 0.16, 8.4, 8.7, 8.9], "optB88-vdW": [-0.72, 0.2, 8.0, 8.4, 8.6], "RPBE": [-0.57, 0.27, 7.2, 7.7, 8.1], "bonds_at_the_saddle": "H–H 0.77 Å", "log10_prefactor": 10.1}, {"step": "H2* + Cl* → HCl* + H*", "rev-vdW-DF2": [0.89, 1.4, -4.9, -2.3, -0.6], "r²SCAN+rVV10": [0.87, 1.47, -5.5, -2.9, -1.0], "optB88-vdW": [0.91, 1.44, -5.2, -2.6, -0.8], "RPBE": [1.49, -5.7, -3.0, -1.2], "bonds_at_the_saddle": "H–H 0.86 Å, H–Cl 1.77 Å", "log10_prefactor": 10.0}], "N(CH3)2*": [{"step": "N(CH3)2* → CH3NCH2* + H*", "rev-vdW-DF2": [0.35, 1.37, -0.1, 2.2, 3.8], "r²SCAN+rVV10": [0.28, 1.45, -0.9, 1.5, 3.2], "optB88-vdW": [0.37, 1.43, -0.6, 1.8, 3.4], "RPBE": [0.43, 1.5, -1.4, 1.1, 2.9], "bonds_at_the_saddle": "C–H 1.55 Å", "log10_prefactor": 14.3}]}, "the_precursor_alone": {"about": "One dose and purge of the precursor on the clean face at 400 °C, in rev-vdW-DF2's simulation.", "gases_given_off_less_taken_up_per_nm2": {"H2(g)": 6.6, "CH3NCH2(g)": 6.5, "Ti(N(CH3)2)2Cl2(g)": -3.8, "TiCl4(g)": 1.6, "TiCl3(g)": 0.18}, "left_on_each_nm2": {"Si*": 3.5, "C*": 2.3, "N*": 1.1, "TiCl*": 0.43}, "one_of_its_routes": "1/2 TiSi2(s) + Ti(N(CH3)2)2Cl2(g) → TiSi(s) + 1/2 TiCl4(g) + 2 CH3NCH2(g) + H2(g)", "steps": [{"step": "Ti(N(CH3)2)2Cl2(g) → Ti(N(CH3)2)2Cl2*", "values": "as above"}, {"step": "Ti(N(CH3)2)2Cl2* → Ti(N(CH3)2)2Cl* + Cl*", "values": "as above"}, {"step": "Ti(N(CH3)2)2Cl* → Ti(N(CH3)2)Cl* + N(CH3)2*", "values": "as above"}, {"step": "Ti(N(CH3)2)Cl* → Ti(N(CH3)2)* + Cl*", "values": "as above"}, {"step": "Ti(N(CH3)2)* → Ti(CH3NCH2)* + H*", "values": "as above"}, {"step": "Ti(CH3NCH2)* → Ti* + CH3NCH2*", "values": "as above"}, {"step": "N(CH3)2* → CH3NCH2* + H*", "values": "as above"}, {"step": "CH3NCH2* → CH3NCH2(g)", "times": "2", "values": "as above"}, {"step": "Ti* + Cl* → TiCl*", "times": "1/2", "values": "as above"}, {"step": "TiCl* + Cl* → TiCl2*", "times": "1/2", "values": "as above"}, {"step": "TiCl2* + Cl* → TiCl3*", "times": "1/2", "values": "as above"}, {"step": "TiCl3* + Cl* → TiCl4*", "times": "1/2", "values": "as above"}, {"step": "TiCl4* → TiCl4(g)", "times": "1/2", "values": "as above"}, {"step": "2 H* → H2*", "values": "as above"}, {"step": "H2* → H2(g)", "values": "as above"}, {"step": "Ti* → Ti(s)", "times": "1/2", "values": "as above"}, {"step": "TiSi2(s) → TiSi(s) + Si*", "reaction_energy_eV": {"rev-vdW-DF2": 0.1, "r²SCAN+rVV10": 0.0, "optB88-vdW": -0.03, "RPBE": 0.07}}, {"step": "1/2 Ti(s) + Si* → 1/2 TiSi2(s)", "values": "as above"}]}, "by_thermodynamics": {"about": "Each reactant's most favourable overall reaction by itself or with the film, whatever its rate, among the calculated solids and this network's gases, by rev-vdW-DF2's free energy at 300 °C.", "Ti(N(CH3)2)2Cl2": {"reaction": "11/6 TiSi2(s) + Ti(N(CH3)2)2Cl2(g) → 11/3 SiC(s) + 1/3 TiC(s) + 2 TiN(s) + 1/2 TiCl4(g) + 6 H2(g)", "electronic energy, and free energy at 200, 300 and 400 °C with each gas at 1 bar, in eV": {"rev-vdW-DF2": [-4.0, -7.86, -8.39, -8.93], "r²SCAN+rVV10": [-4.29, -8.15, -8.68, -9.22], "optB88-vdW": [-4.66, -8.53, -9.05, -9.59], "RPBE": [-1.67, -5.54, -6.07, -6.61]}, "agreement": "The functionals agree on the sign at 300 °C, where they differ by up to 2.98 eV, or 37% of its mean size."}, "Si2Cl6": {"reaction": "3/2 TiSi2(s) + Si2Cl6(g) → 5 Si(s) + 3/2 TiCl4(g)", "electronic energy, and free energy at 200, 300 and 400 °C with each gas at 1 bar, in eV": {"rev-vdW-DF2": [-0.51, -0.89, -0.96, -1.03], "r²SCAN+rVV10": [-0.49, -0.87, -0.95, -1.02], "optB88-vdW": [-1.12, -1.5, -1.57, -1.64], "RPBE": [-0.65, -1.03, -1.1, -1.17]}, "agreement": "The functionals agree on the sign at 300 °C, where they differ by up to 0.62 eV, or 54% of its mean size."}, "H2": "none"}, "decomposition_in_the_gas": {"method": "Single points in Gaussian bases in our DFT code, on PBE0-D3(BJ) structures, for the single steps that a search with the learned potential OrbMol-v2 found likeliest. Saddles have transition-state theory's rates, and bonds that break without one a ceiling, from rejoining at every collision. The rates are for 10 Pa of the vapour in 100 Pa of N2, and are forward ones alone, so less is lost where the products rejoin. Surfaces, chains and routes of several steps aren't counted, and can be far faster. Against 5 measured rates of silanes' and aluminium alkyls' eliminations at high pressure, the rates were off by a mean factor of 18.1 in ωB97M-V, 19.8 in PBE0-D3(BJ) and 86.0 in r²SCAN-D4. As free-energy barriers, in ωB97M-V, 8 differences between them of over 0.2 eV (0.68 on average) were 29% off, and 100% had the right sign. So ωB97M-V missed our pass mark (tenfold, with differences under 50% off and 85% right in sign). No transition metal's rate was checked, nor the slowing at low pressure. These rates aren't in the simulation.", "Ti(N(CH3)2)2Cl2": {"fastest_at_400_°C": "Ti(N(CH3)2)2Cl2 → Ti(CH3NCH2)Cl2 + HN(CH3)2", "log10 of the calculated channels' forward rate per second at 200, 300 and 400 °C": {"ωB97M-V": [-5.5, -2.4, -0.1], "PBE0-D3(BJ)": [-4.7, -1.2, 0.9], "r²SCAN-D4": [-6.1, -1.7, 0.5], "ωB97M(2)": [-5.4, -2.3, -0.1], "CCSD(T)": [-5.7, -2.2, 0.0]}}, "Si2Cl6": {"fastest_at_400_°C": "Si2Cl6 → SiCl4 + SiCl2", "log10 of the calculated channels' forward rate per second at 200, 300 and 400 °C": {"ωB97M-V": [-7.2, -3.5, -1.0], "PBE0-D3(BJ)": [-7.7, -3.9, -1.3], "r²SCAN-D4": [-7.7, -4.0, -1.3], "ωB97M(2)": [-8.3, -4.4, -1.7], "CCSD(T)": [-8.8, -4.8, -2.1]}}, "H2": {"fastest_at_400_°C": "H2 → 2 H", "log10 of a ceiling on the calculated channels' forward rate per second at 200, 300 and 400 °C": {"ωB97M-V": [-39.8, -31.6, -25.8], "PBE0-D3(BJ)": [-38.0, -30.1, -24.5], "r²SCAN-D4": [-39.4, -31.3, -25.6], "ωB97M(2)": [-39.8, -31.6, -25.8], "CCSD(T)": [-40.2, -31.9, -26.1]}}}}, "simulated_growth": {"about": "Simulated every 25 °C. Growth is the metal's atoms a nm² in the last cycle, and counts from 0.15. It's unlimited, as in chemical vapour deposition, if it's over 30 or if a dose of the precursor by itself still deposits over a quarter as much after 200 to 1,900 s of it, on the shared steps, which lack any traps or routes that this cycle's add. That deposit may then still be changing, by tenfold or more. What one reactant deposits otherwise is named at about that share, and etching is a net loss of the metal. Such rates assume an endless supply of gas. Self-limited growth needn't be saturated, since the cycle may clear the residues that stop a reactant by itself. A window is where growth is self-limited, the metal's share of the deposit is within 9 at.% of the film's, the precursor doesn't go on depositing with its residues, and no foreign solid is named. One is named only if it's favoured at the end of every dose (in unlimited growth, of the precursor's), among the elements and the incomplete set of compounds, nearly all binary, that were calculated. The face also has to hold over one atom a nm² of each of its foreign elements, even if only in whole ligands, so a solid may be favoured within a window too. Of several, the one that gains most for each of its atoms is named, though another may be more stable. All four functionals put every checked deposition from a halide, a carbonyl or RuO4 too far uphill, by about half of its enthalpy's mean size, so a lack of growth, or etching, may be false even where they agree.", "doubt": "Any metal from the precursor by itself grows at this compound face's rates, though it would soon cover the face, so such growth may be false. The precursor's carbon has no sink in the model's main runs, so any that stays shuts the face, and limits the growth by assumption. A lack of deposition by the precursor alone, or a window's upper end, is therefore no sign that it's stable. In the other limit, if its carbon can also become graphite with no barrier, which may be too easy, the precursor alone first goes on depositing at 175 °C in rev-vdW-DF2. Only bare C atoms and chains become graphite, so any other fragments can jam the face, and delay that by over 100 K.", "rev-vdW-DF2": {"outcomes": {"50 to 225 °C": "no growth of TiSi2, with solid TiN favoured", "250 °C": "self-limited growth, off the film's composition, with solid TiN favoured", "275 to 400 °C": "self-limited growth, off the film's composition, with solid TiN favoured; the precursor by itself deposits more if its residues can form TiC", "425 to 650 °C": "no growth of TiSi2, with solid TiC favoured; the precursor by itself deposits more if its residues can form TiC"}, "°C": [100, 150, 200, 250, 300, 350, 400], "Ti in a cycle": [0, 0.043, 0.064, 0.17, 0.32, 0.3, 0.15], "Si in a cycle": [0, 0.041, 0.062, 0.16, 0.3, 0.28, 0.14], "Ti from the precursor alone, with no sink for its carbon": [0, 0.03, 0.018, 0.011, 0.006, 0.0079, 0.0077], "the same if its residues can form solids": [0, 0.03, 0.015, 0.06, 0.38, 4.2, 14], "Ti from the precursor alone, if its residues can form solids, and its carbon graphite, with no barrier": [0, 0.057, 0.075, 0.14, 0.98, 10, 40], "still_changing_in_the_last_cycle": "200 to 300, 350 and 450 to 500 °C", "earlier_cycles_that_did_grow_where_the_last_doesn't,_if_ten_or_more": {"175 °C": 14, "225 °C": 37}, "C left in broken ligands by its first dose": [8.8, 7.8, 6.6, 4.4, 2.3, 2.3, 2.3], "at_225_°C_where_the_cycles_give_no_growth": {"left_on_each_nm2": {"N*": 4.3, "Si*": 2.3, "SiN(CH3)2*": 0.57, "TiCl*": 0.31}, "most_limiting_step": "None was confirmed. Making Ti(CH3NCH2)* → Ti* + CH3NCH2* ten times faster both ways raises the growth a few cycles later from 0.11 to 0.18, the most of 17 tried that pile up no residue, but that gain fades. Over the last 20 of 200 more cycles the mean growth is 0.074 with that haste, and 0.064 without. No other step was followed so long."}}, "r²SCAN+rVV10": {"outcomes": {"50 to 300 °C": "no growth of TiSi2, with solid TiN favoured", "325 to 475 °C": "self-limited growth, off the film's composition, with solid TiN favoured; the precursor by itself deposits more if its residues can form TiC", "500 to 550 °C": "self-limited growth, off the film's composition, with solid TiC favoured; the precursor by itself deposits more if its residues can form TiC", "575 to 650 °C": "no growth of TiSi2, with solid TiC favoured; the precursor by itself deposits more if its residues can form TiC"}, "°C": [100, 150, 200, 250, 300, 350, 400], "Ti in a cycle": [0, 0.012, 0.021, 0.063, 0.15, 0.37, 0.58], "Si in a cycle": [0, 0, 0.014, 0.051, 0.12, 0.29, 0.48], "Ti from the precursor alone, with no sink for its carbon": [0, 0, 0.025, 0, 0, 0, 0.0097], "the same if its residues can form solids": [0, 0, 0.025, 0.043, 0.12, 0.56, 4.9], "Ti from the precursor alone, if its residues can form solids, and its carbon graphite, with no barrier": [0, 0, 0.074, 0, 0.36, 2.1, 12], "still_changing_in_the_last_cycle": "175, 250, 375 to 425 and 525 to 550 °C", "earlier_cycles_that_did_grow_where_the_last_doesn't,_if_ten_or_more": {"200 °C": 14, "225 °C": 13, "250 °C": 12, "275 °C": 38, "300 °C": 59}, "C left in broken ligands by its first dose": [5.7, 9.2, 8.6, 5.2, 2.6, 2.3, 2.3], "at_300_°C_where_the_cycles_give_no_growth": {"left_on_each_nm2": {"TiCl*": 4.2, "N*": 2.0}, "most_limiting_step": "Si2Cl6* → SiCl2SiCl3* + Cl*, in the dose and purge of Si2Cl6. Its barrier on the bare face is 0.58 eV. Made ten times faster both ways, it raises the growth a few cycles later from 0.15 to 0.43, the most of 15 tried that pile up no residue. Over the last 20 of 200 more cycles the mean growth is 0.3 with that haste, and 0.15 without."}}, "optB88-vdW": {"outcomes": {"50 to 250 °C": "no growth of TiSi2, with solid TiN favoured", "275 to 400 °C": "self-limited growth, off the film's composition, with solid TiN favoured; the precursor by itself deposits more if its residues can form TiC", "425 °C": "no growth of TiSi2, with solid TiN favoured; the precursor by itself deposits more if its residues can form TiC", "450 to 650 °C": "no growth of TiSi2, with solid TiC favoured; the precursor by itself deposits more if its residues can form TiC"}, "°C": [100, 150, 200, 250, 300, 350, 400], "Ti in a cycle": [0, 0.045, 0.048, 0.12, 0.34, 0.26, 0.17], "Si in a cycle": [0, 0.044, 0.047, 0.12, 0.32, 0.24, 0.16], "Ti from the precursor alone, with no sink for its carbon": [0, 0.02, 0.015, 0, 0.023, 0.02, 0.011], "the same if its residues can form solids": [0, 0.024, 0.022, 0.051, 0.93, 4.8, 22], "Ti from the precursor alone, if its residues can form solids, and its carbon graphite, with no barrier": [0, 0.027, 0.014, 0.15, 2.1, 12, 57], "still_changing_in_the_last_cycle": "500 to 575 °C", "earlier_cycles_that_did_grow_where_the_last_doesn't,_if_ten_or_more": {"150 °C": 10}, "C left in broken ligands by its first dose": [6.9, 7.3, 5.6, 5.2, 2.4, 2.3, 2.3], "at_250_°C_where_the_cycles_give_no_growth": {"left_on_each_nm2": {"Si*": 3.7, "N*": 2.3, "C*": 1.2, "TiCl*": 0.56}, "most_limiting_step": "Ti(CH3NCH2)* → Ti* + CH3NCH2*, in the dose and purge of Ti(N(CH3)2)2Cl2. Its barrier on the bare face is 1.19 eV. Made ten times faster both ways, it raises the growth a few cycles later from 0.12 to 0.26, the most of 22 tried that pile up no residue. Over the last 20 of 200 more cycles the mean growth is 0.21 with that haste, and 0.11 without. It makes a bare adatom, which real growth may not need."}}, "RPBE": {"outcomes": {"50 to 650 °C": "no growth of TiSi2"}, "°C": [100, 150, 200, 250, 300, 350, 400], "Ti in a cycle": [0, 0, 0, 0, 0, 0, 0], "Si in a cycle": [0, 0, 0, 0, 0, 0, 0], "Ti from the precursor alone, with no sink for its carbon": [0, 0, 0, 0, 0, 0, 0], "Ti from the precursor alone, if its residues can form solids, and its carbon graphite, with no barrier": [0, 0, 0, 0, 0, 0, 0], "C left in broken ligands by its first dose": [0, 0, 0, 0, 0, 0, 0], "at_400_°C_where_the_cycles_give_no_growth": {"left_on_each_nm2": {"Si*": 3.8}}}, "rev-vdW-DF2, if every adsorbate crowds every other": {"50 to 100 °C": "no growth of TiSi2, with solid TiN favoured", "125 °C": "no growth of TiSi2, with solid TiC favoured", "150 to 250 °C": "no growth of TiSi2, with solid TiN favoured", "275 to 475 °C": "no growth of TiSi2", "500 °C": "no growth of TiSi2, with solid TiC favoured", "525 to 625 °C": "no growth of TiSi2, with solid TiC favoured; the precursor by itself deposits more if its residues can form TiC", "650 °C": "self-limited growth, off the film's composition, with solid TiC favoured; the precursor by itself deposits more if its residues can form TiC"}, "rev-vdW-DF2, if a metal atom can join or leave the film with one halogen, as at a kink": {"50 to 225 °C": "no growth of TiSi2, with solid TiN favoured", "250 °C": "self-limited growth, off the film's composition, with solid TiN favoured", "275 to 400 °C": "self-limited growth, off the film's composition, with solid TiN favoured; the precursor by itself deposits more if its residues can form TiC", "425 to 650 °C": "no growth of TiSi2, with solid TiC favoured; the precursor by itself deposits more if its residues can form TiC"}}, "one_simulated_cycle": {"about": "Cycle 100 of rev-vdW-DF2's simulation at 325 °C, on each nm². Only the largest amounts are given.", "doses": [{"dose": "Ti(N(CH3)2)2Cl2", "gases_given_off_less_taken_up": {"CH3NCH2(g)": 2.5, "H2(g)": 1.3, "Ti(N(CH3)2)2Cl2(g)": -1.2, "TiCl4(g)": 0.55, "TiCl3(g)": 0.02}, "left_after_its_purge": {"Si*": 3.4, "N*": 3.0, "C*": 0.62, "TiCl*": 0.51}, "change_in_solids": {"TiSi(s)": -0.49, "Ti5Si4(s)": 0.18}}, {"dose": "Si2Cl6", "gases_given_off_less_taken_up": {"TiCl4(g)": 0.29, "Si2Cl6(g)": -0.17, "TiCl3(g)": 0.016}, "left_after_its_purge": {"Si*": 3.7, "N*": 3.0, "C*": 0.62, "TiCl*": 0.33}, "change_in_solids": {"TiSi(s)": 0.9, "Ti5Si4(s)": -0.2}}, {"dose": "H2", "gases_given_off_less_taken_up": {"H2(g)": -0.059, "C2H4(g)": 0.026, "HCl(g)": 0.01, "TiCl4(g)": 0.0099}, "left_after_its_purge": {"Si*": 3.7, "N*": 3.0, "C*": 0.57, "TiCl*": 0.28}, "change_in_solids": {"TiSi(s)": -0.14, "Ti5Si4(s)": 0.035}}], "atoms_still_piling_up_in_each_cycle": {"N": 0.02}}, "simulated_window_up_to_400_°C": {"rev-vdW-DF2": "none", "r²SCAN+rVV10": "none", "optB88-vdW": "none", "RPBE": "none", "agreement": "No functional has one.", "rev-vdW-DF2, if every adsorbate crowds every other": "none", "rev-vdW-DF2, if a metal atom can join or leave the film with one halogen, as at a kink": "none", "self-limited growth, without the window's other conditions": {"rev-vdW-DF2": "250 to 400 °C", "r²SCAN+rVV10": "325 to 400 °C", "optB88-vdW": "275 to 400 °C", "RPBE": "none"}}}